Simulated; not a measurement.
{"formula": "WAl4", "space_group": "Cm", "property": "lattice thermal conductivity", "of": {"temperature_K": 600}, "method": {"name": "the phonons' Boltzmann equation with three-phonon, four-phonon and isotope scattering but none by electrons, and wave-like tunnelling between branches, on forces from r²SCAN", "program": "The DFT code, phono3py 4.13 and FourPhonon 1.3, with our own scripts for the force constants", "known_error": "In our test on six metals, against the lattice's part in published calculations that have the electrons' scattering, three came within 15% and three were about 2 to 4 times too high, and four carbides and nitrides that we checked for their high values were 4 to 9 times too high."}, "notes": ["The conductivity is a mean over directions, for the perfect lattice as it is at 0 K, whether or not that survives to this temperature.", "The force constants were fitted to the forces in 142 randomly displaced supercells, without the long-range forces of Born charges, which need a gap.", "In r²SCAN the crystal has no gap, or one of under 0.1 eV. Heat that electrons carry, which is most of a good metal's, is left out, and so is their scattering of phonons. In our test, InAs, InSb and black phosphorus, whose calculated gaps are under 0.1 eV, came within 13% of their measured conductivities. Cu, TiC and θ-TaN came within 15% of the lattice's part in published calculations that have that scattering, but W was 4 times as high. Al was about 2 to 3.5 times as high as published even without it. TiN, HfN, TaC and NbC, which were checked for their high values, were 4 to 9 times as high as published lattice parts.", "The strongest bonds set the cubic forces' share, which says little of a loosely held atom.", "The carriers' medians are weighted by the heat that each mode carries, and that of the free path needn't be the product of the other two. These medians follow whichever modes still carry the heat, so more scattering can raise them.", "Branches are counted from the lowest at each wavevector.", "The phonons' mesh has 486 wavevectors, and a listed mode's share of the heat is that of all its equivalent wavevectors together. The modes nearest Γ also stand for the longer waves that the mesh misses, so their shares, and those of the lowest frequencies, depend on the mesh.", "Tunnelling between branches is in the conductivity, and is left out of the shares of the heat and of the medians. Tunnelling isn't calculated again for any figure in grains, with one isotope or without four-phonon scattering.", "The grains' walls are taken to scatter every phonon.", "The heat capacity and the diffusivity too are the vibrations' alone.", "The supercells' electrons are smeared by 0.2 eV, which weakens any anomaly that comes from the Fermi surface.", "Wavevectors q are in the reciprocal axes of the conventional cell.", "The values leave out spin–orbit coupling."], "values": {"conductivity_W_per_m_K": 2.4, "conductivity_by_axis_W_per_m_K": {"a": 3.1, "b": 1.6, "c": 2.5}, "isotopically_pure_conductivity_W_per_m_K": 2.4, "conductivity_in_100_nm_grains_W_per_m_K": 2.0, "lattice_thermal_diffusivity_mm2_per_s": 0.96, "isochoric_heat_capacity_MJ_per_m3_K": 2.53, "heat_carriers": {"median_free_path_nm": 15, "median_speed_km_per_s": 3.3, "median_lifetime_ps": 4.2, "percent_of_heat_capacity_that_carries_half_the_heat": 0.68}, "frequency_below_which_heat_is_carried_cm-1": {"50%": 65, "90%": 181}, "percent_of_heat_by_frequency_cm-1": {"0 to 50": 33, "50 to 100": 38, "100 to 150": 16, "150 to 200": 4, "200 to 250": 2, "250 to 300": 3, "over 300": 4}, "percent_of_heat_by_branch": {"1": 20, "2": 31, "3": 22, "4": 6, "5": 3, "6": 2, "7 to 45": 17}, "modes_that_carry_the_most_heat": [{"branch": 3, "at": "q = (1/9, 0, 0)", "equivalent_wavevectors": 2, "frequency_cm-1": 48, "speed_km_per_s": 6.5, "lifetime_ps": 11, "percent_of_heat": 3.2}, {"branch": 3, "at": "q = (0, 0, 1/9)", "equivalent_wavevectors": 2, "frequency_cm-1": 46, "speed_km_per_s": 6.1, "lifetime_ps": 11, "percent_of_heat": 2.9}, {"branch": 3, "at": "q = (0, 1/3, 0)", "equivalent_wavevectors": 2, "frequency_cm-1": 40, "speed_km_per_s": 6.0, "lifetime_ps": 13, "percent_of_heat": 2.7}, {"branch": 2, "at": "q = (1/9, 0, 0)", "equivalent_wavevectors": 2, "frequency_cm-1": 26, "speed_km_per_s": 3.6, "lifetime_ps": 29, "percent_of_heat": 2.6}, {"branch": 3, "at": "q = (1/9, 1/3, 0)", "equivalent_wavevectors": 4, "frequency_cm-1": 59, "speed_km_per_s": 5.7, "lifetime_ps": 6.3, "percent_of_heat": 2.3}, {"branch": 2, "at": "q = (0, 0, 1/9)", "equivalent_wavevectors": 2, "frequency_cm-1": 25, "speed_km_per_s": 3.5, "lifetime_ps": 26, "percent_of_heat": 2.2}, {"branch": 2, "at": "q = (0, 1/3, 0)", "equivalent_wavevectors": 2, "frequency_cm-1": 24, "speed_km_per_s": 3.8, "lifetime_ps": 22, "percent_of_heat": 1.9}, {"branch": 2, "at": "q = (0, 1/3, 1/9)", "equivalent_wavevectors": 4, "frequency_cm-1": 38, "speed_km_per_s": 3.8, "lifetime_ps": 11, "percent_of_heat": 1.8}], "heat_capacity_weighted_anharmonic_linewidth_percent_of_frequency": 3.3, "cubic_forces_at_classical_thermal_displacements_percent_of_harmonic": 20, "four_phonon_percent_of_heat_carrying_phonons_scattering": 7, "tunnelling_percent_of_conductivity": 17}, "structure": {"cell": {"a": 5.242, "b": 17.69, "c": 5.201, "beta": 99.76}, "sites": [["W", "2a", 0, 0, 0], ["W", "4b", 0.1609, 0.3634, 0.6635], ["Al", "2a", 0.4861, 0, 0.8404], ["Al", "2a", 0.8431, 0, 0.4791], ["Al", "4b", 0.1749, 0.1181, 0.7761], ["Al", "4b", 0.2984, 0.234, 0.4131], ["Al", "4b", 0.3167, 0.3753, 0.1874], ["Al", "4b", 0.336, 0.0769, 0.3028], ["Al", "4b", 0.4674, 0.2497, 0.9214]], "relaxed_in": "r²SCAN", "starting_structure": "a calculated one from the Materials Project"}, "ground_state": {"method": "r²SCAN", "program": "dft", "energy_above_hull_meV_per_atom": 34, "magnetic_order": "none"}, "notes_on_the_results": {"notes": ["The conductivity would be 7% higher without four-phonon scattering, and 1% lower in the relaxation-time approximation.", "Our own correction for the longest sound waves, which phono3py's mesh samples poorly, gives 13% of the conductivity.", "A separate calculation of its harmonic spectrum, by frozen waves, found no imaginary mode at its own wavevectors."]}, "run_times": {"this_property": ["Drawing of randomly displaced supercells: 3 s on 4 vCPUs (Intel Xeon).", "r²SCAN single point, 146 runs: from 11 s (45 atoms, 24 k-points) to 4.0 min (75 atoms, 48 k-points) on 16 vCPUs, summing to 83 min.", "phono3py and FourPhonon, phonon Boltzmann transport with three-phonon scattering and randomly sampled four-phonon processes, after a fit of force constants to given forces (15 atoms, 486 three-phonon q-points): 12 min on 16 vCPUs (AMD EPYC).", "Together these used 25 vCPU-hours."]}}